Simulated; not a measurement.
{"material": "amorphous Ge₄₉S₃₇Se₁₄", "family": "infrared chalcogenide glasses", "design": {"base": "Ge", "second": "S", "second_percent": 37, "third": "Se", "third_percent": 14, "fourth": null, "fourth_percent": 0}, "nominal_atomic_percent": {"Ge": 49.0, "S": 37.0, "Se": 14.0}, "method": "One cell of this glass, which learned potentials quenched from the melt and DFT then relaxed. One cell's values scatter about the glass's. The melts were cooled under a load, which was chosen to bring six trial glasses near their measured densities. So fast a quench leaves more disorder than a real glass has, and the composition may really crystallise or unmix. VASP then calculated the cells in r²SCAN+rVV10 at one k-point, without spin. A cell counts as relaxed if no force is over 0.15 eV/Å. A learned potential proposes how the ions follow a strain or a field, and directions in which it slides are pinned. That can leave one cell's modulus a fifth too high. The moduli are Voigt's averages, an upper bound. Neighbours are counted within 0.4 Å of the sum of their covalent radii but not across four-membered rings, and their means are over the atoms. The mean bond length averages each kind of bond's median. The formation energy is from the elements' crystals and molecules, whose runs had their own cutoff and k-meshes, with no correction. The electrons' responses are plain r²SCAN's. The spectrum is of independent electrons on a finer mesh, with the empty bands raised by HSE06's shift. Tauc's line is fitted where α is 100,000 to 400,000 per cm. The index is at 1550 nm, from that spectrum alone. The index leaves out the defects' absorption, below the Tauc gap or under 0.25 eV in r²SCAN. A nearly gapless cell's index can be a fifth from the others'.", "check_against_measurements": {"summary": "Against measurements on chalcogenide films and glasses, this method's mean error, and its root-mean-square error in a change, were: density 3% low and 4% (32 cases, and 1 with no value); Young's modulus 14% low and 20% (32 cases); index 7% high and 11% (18 cases); dielectric constant κ 4% high and 24% (8 cases, and 2 with no value); Tauc gap 22% low and 29% (27 cases). Over amorphous materials of all sorts, they were 1% high and 2% for 50 bond lengths, and 1% high and 13% for 53 coordination numbers. Between like materials the Tauc gap did no better than predicting no change. There were too few cases to judge dielectric constant κ. No formation energy or thermal conductivity was compared.", "properties": {"density": {"bar": "met", "least_change_taken_as_resolved": "10%"}, "Young's modulus": {"bar": "missed, with an error in a change of 20%, against a bar of 13% and 44% for predicting no change", "least_change_taken_as_resolved": "22%"}, "refractive index": {"bar": "missed, with an error in a change of 11%, against a bar of 3.5% and 22% for predicting no change", "least_change_taken_as_resolved": "13%"}, "mean bond length": {"bar": "missed, with an error in a change of 2.7% among films, against a bar of 2% and 22% for predicting no change", "least_change_taken_as_resolved": "4%"}, "mean coordination number": {"bar": "missed, with an error in a change of 13% (15% among films), against a bar of 10% and 69% for predicting no change", "least_change_taken_as_resolved": "17%"}}, "failed": {"Tauc gap, between like materials": "an error in a change of 29%, against a bar of 9% and 24% for predicting no change"}}, "atoms_in_the_cell": {"Ge": 49, "S": 37, "Se": 14}, "density_g_per_cm3": 3.983, "youngs_modulus_gpa": 35.248, "mean_coordination": 2.94, "mean_bond_length_angstrom": 2.372, "formation_energy_ev_per_atom": -0.161, "static_dielectric_constant": 18.144, "refractive_index": 3.23, "tauc_gap_ev": 0.934, "bulk_modulus_gpa": 23.749, "shear_modulus_gpa": 14.07, "electronic_dielectric_constant": 9.402, "hse06_gap_between_levels_at_gamma_ev": 1.014, "failures": [], "structure_from_the_learned_potential": {"cubic_cell_side_angstrom": 13.471, "positions_angstrom": {"Ge": [[6.18, 7.846, 10.713], [4.439, 8.75, 9.203], [3.073, 13.4, 1.891], [5.753, 4.714, 9.337], [9.73, 5.881, 7.61], [7.93, 9.389, 11.597], [7.196, 6.429, 4.544], [8.377, 0.359, 6.754], [9.504, 6.384, 12.807], [7.77, 11.107, 9.742], [1.594, 3.088, 1.032], [0.06, 0.466, 2.822], [7.789, 12.751, 12.934], [12.641, 4.383, 8.362], [5.639, 10.794, 8.371], [12.49, 12.917, 11.041], [0.391, 5.955, 6.042], [0.219, 8.103, 0.939], [6.499, 7.335, 6.974], [9.997, 0.229, 0.187], [3.466, 2.04, 5.196], [10.667, 7.51, 2.398], [8.316, 4.233, 12.351], [3.055, 6.563, 12.724], [3.065, 10.757, 0.737], [6.714, 3.657, 0.621], [3.404, 2.101, 11.506], [2.24, 0.236, 8.227], [1.653, 10.236, 11.042], [12.063, 0.926, 7.38], [5.852, 8.124, 2.047], [5.096, 1.937, 13.318], [3.578, 10.121, 4.049], [10.585, 0.346, 2.722], [6.694, 1.247, 3.227], [6.035, 0.989, 7.691], [9.473, 11.89, 7.988], [11.767, 5.525, 13.355], [3.922, 12.174, 7.175], [6.976, 9.947, 3.911], [11.3, 8.569, 5.994], [6.878, 3.226, 4.776], [10.12, 2.473, 12.445], [9.964, 2.713, 9.801], [0.103, 10.46, 7.751], [5.531, 5.532, 1.902], [1.914, 0.214, 10.752], [8.621, 0.03, 4.236], [2.123, 6.892, 3.148]], "S": [[4.97, 0.074, 5.727], [8.148, 2.48, 1.841], [8.78, 11.328, 3.709], [7.707, 10.556, 0.015], [12.119, 3.367, 12.829], [2.929, 10.404, 6.169], [11.631, 9.187, 1.408], [9.786, 7.913, 4.478], [1.842, 10.321, 2.728], [2.053, 2.088, 6.964], [0.974, 10.174, 13.174], [12.166, 12.216, 3.016], [7.661, 3.432, 10.359], [10.913, 13.201, 9.17], [5.789, 13.325, 0.338], [0.845, 5.821, 8.256], [8.721, 6.926, 1.377], [1.952, 0.252, 3.996], [2.037, 3.668, 12.308], [4.256, 7.946, 3.924], [0.475, 12.687, 7.225], [3.781, 2.237, 1.699], [9.855, 8.215, 11.547], [2.357, 8.37, 10.048], [5.942, 3.157, 6.857], [10.988, 7.795, 8.007], [10.815, 4.994, 9.624], [8.608, 4.646, 4.821], [3.244, 5.47, 1.481], [5.228, 11.338, 3.267], [4.331, 7.182, 7.607], [11.127, 12.016, 12.677], [2.013, 5.138, 4.81], [7.554, 13.111, 10.718], [13.088, 10.707, 10.165], [5.338, 4.861, 4.115], [7.632, 7.227, 8.994]], "Se": [[3.444, 11.754, 10.954], [11.88, 4.553, 6.096], [0.91, 0.552, 0.581], [12.111, 5.634, 2.283], [4.031, 3.002, 9.461], [6.921, 9.75, 6.565], [13.33, 6.853, 12.26], [5.442, 5.824, 11.752], [11.285, 10.943, 6.46], [9.565, 2.41, 7.415], [12.974, 2.277, 9.329], [4.357, 8.636, 0.061], [12.017, 2.223, 3.19], [0.009, 8.135, 5.143]]}}, "structure_relaxed_by_dft": {"cubic_cell_side_angstrom": 13.461, "positions_angstrom": {"Ge": [[6.176, 7.889, 10.764], [4.417, 8.751, 9.246], [3.025, 13.396, 1.943], [5.922, 4.733, 9.351], [9.65, 5.888, 7.675], [7.969, 9.402, 11.562], [7.148, 6.378, 4.521], [8.382, 0.41, 6.676], [9.546, 6.373, 12.799], [7.766, 11.1, 9.709], [1.546, 3.05, 0.977], [0.021, 0.483, 2.839], [7.766, 12.709, 12.939], [12.617, 4.418, 8.356], [5.641, 10.759, 8.337], [12.412, 12.998, 11.135], [0.404, 5.96, 6.018], [0.196, 8.225, 0.991], [6.479, 7.309, 6.989], [9.967, 0.183, 0.206], [3.646, 2.181, 5.362], [10.642, 7.54, 2.394], [8.346, 4.225, 12.341], [2.971, 6.353, 12.593], [3.128, 10.725, 0.773], [6.725, 3.654, 0.604], [3.492, 2.045, 11.428], [2.268, 0.249, 8.265], [1.669, 10.274, 11.064], [12.046, 0.886, 7.327], [5.802, 8.107, 1.943], [5.117, 1.925, 13.293], [3.575, 10.076, 4.059], [10.523, 0.397, 2.717], [6.576, 1.209, 3.133], [6.046, 0.986, 7.675], [9.426, 11.912, 7.939], [11.835, 5.518, 13.336], [3.932, 12.162, 7.171], [7.001, 9.874, 3.833], [11.269, 8.556, 5.988], [6.89, 3.149, 4.748], [10.145, 2.442, 12.473], [10.1, 2.638, 9.803], [0.086, 10.48, 7.795], [5.482, 5.52, 1.807], [1.951, 0.18, 10.806], [8.537, 0.041, 4.164], [2.106, 6.877, 3.109]], "S": [[4.961, 0.06, 5.696], [8.128, 2.509, 1.9], [8.787, 11.308, 3.738], [7.679, 10.508, 0.02], [12.156, 3.322, 12.908], [2.909, 10.377, 6.183], [11.511, 9.23, 1.347], [9.747, 7.913, 4.482], [1.823, 10.279, 2.754], [2.086, 2.123, 7.016], [0.983, 10.268, 13.196], [12.079, 12.248, 3.087], [7.75, 3.369, 10.366], [10.89, 13.19, 9.138], [5.802, 13.3, 0.421], [0.849, 5.836, 8.241], [8.714, 6.867, 1.376], [1.888, 0.329, 3.995], [2.04, 3.577, 12.218], [4.255, 7.901, 3.886], [0.487, 12.708, 7.219], [3.755, 2.232, 1.662], [9.904, 8.233, 11.573], [2.307, 8.396, 10.029], [5.785, 3.154, 6.776], [10.941, 7.805, 8.014], [10.818, 4.982, 9.658], [8.588, 4.627, 4.864], [3.176, 5.43, 1.433], [5.225, 11.309, 3.275], [4.319, 7.177, 7.65], [11.023, 11.94, 12.647], [2.059, 5.167, 4.817], [7.516, 13.089, 10.727], [13.101, 10.802, 10.201], [5.336, 4.791, 4.011], [7.655, 7.36, 9.016]], "Se": [[3.514, 11.722, 10.966], [11.888, 4.561, 6.086], [0.865, 0.504, 0.579], [12.123, 5.684, 2.282], [4.178, 3.034, 9.431], [6.884, 9.717, 6.508], [13.459, 6.812, 12.271], [5.561, 5.797, 11.729], [11.252, 10.937, 6.462], [9.551, 2.459, 7.4], [12.902, 2.284, 9.314], [4.267, 8.521, 13.437], [11.978, 2.266, 3.148], [13.455, 8.15, 5.127]]}}, "run_times": ["melt and quench on a learned NEP in LAMMPS, and an anneal on PET-MAD-S 1.6, 6 runs (100 atoms): 1,280 to 1,646 s each on 4 vCPUs (AMD EPYC).", "r²SCAN+rVV10 relaxation in VASP, 6 runs (100 atoms): 372 to 916 s each on 16 vCPUs (AMD EPYC, Intel Xeon).", "r²SCAN response to a field in VASP, 4 runs (100 atoms): 1,405 to 1,769 s each on 16 vCPUs (AMD EPYC, Intel Xeon).", "r²SCAN+rVV10 force constants in VASP, 4 runs (100 atoms): 434 to 777 s each on 16 vCPUs (AMD EPYC, Intel Xeon).", "r²SCAN+rVV10 elastic constants in VASP, 6 runs (100 atoms): 632 to 1,196 s each on 16 vCPUs (AMD EPYC, Intel Xeon).", "HSE06 levels in VASP, 4 runs (100 atoms): 108 to 190 s each on 16 vCPUs (AMD EPYC, Intel Xeon).", "r²SCAN optical spectrum in VASP, 4 runs (100 atoms): 344 to 736 s each on 16 vCPUs (AMD EPYC, Intel Xeon)."]}